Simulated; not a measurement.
{"formula": "CaMg2Ge", "space_group": "P4/nmm", "property": "plasma frequency and Fermi velocity", "method": {"name": "r²SCAN", "program": "The DFT code and BoltzTraP2 26.3.1", "known_error": "In our tests on 28 metals, its plasma frequencies missed the measured ones by 13% in the median and were mostly too high, most of all in the magnets Fe and FeSn, at 1.7 and 2.6 times the measured."}, "notes": ["BoltzTraP2 interpolated the bands from 252 irreducible k-points. The sums over the Fermi surface are at 300 K, without spin–orbit coupling. The plasma frequency is Drude's, unscreened. All electrons are taken to have one mean free path λ, which isn't calculated. Correlations that make electrons heavier are left out."], "values": {"plasma_frequency_eV": 3.27, "rms_fermi_velocity_1e5_m_per_s": 8.52, "resistivity_times_mean_free_path_1e-16_ohm_m2": 39.9, "lowest_plasma_frequency_eV": 0.95, "highest_plasma_frequency_eV": 3.95, "resistivity_times_mean_free_path_along_best_axis_1e-16_ohm_m2": 27.4, "resistivity_times_mean_free_path_along_worst_axis_1e-16_ohm_m2": 441}, "structure": {"origin_choice": 2, "cell": {"a": 4.312, "c": 10.433}, "sites": [["Ca", "2c", 0.25, 0.25, 0.2497], ["Mg", "2a", 0.75, 0.25, 0], ["Mg", "2c", 0.25, 0.25, 0.5688], ["Ge", "2c", 0.25, 0.25, 0.8357]], "relaxed_in": "r²SCAN", "starting_structure": "a calculated one from the Alexandria database"}, "ground_state": {"method": "r²SCAN", "program": "dft", "energy_above_hull_meV_per_atom": 94, "magnetic_order": "none"}, "notes_on_the_results": {"notes": ["The plasma frequency is 3.95 eV in the ab plane and 0.95 along c, with a root mean square of 3.27. On their own k-mesh, these sums have 0.14 states per eV and atom at the Fermi level.", "The resistivity times λ is 27.4 × 10⁻¹⁶ Ω m² in the ab plane and 441 along c, with a harmonic mean of 39.9."]}, "run_times": {"this_property": ["r²SCAN single point with band energies, 2 runs (8 atoms, 256 k-points): 17 s (bands at 50 k-points) and 19 s (bands at 115 k-points) on 4 vCPUs (Intel Xeon).", "r²SCAN single point with band energies, 3 runs (8 atoms, 256 k-points): from 14 s to 33 s (both of those: bands at 320 k-points) on 16 vCPUs (Intel Xeon), summing to 63 s.", "BoltzTraP2, band interpolation and Boltzmann transport, 3 runs (8 atoms, 6 bands): from 4 s (50 irreducible k-points) to 6 s (252 irreducible k-points) on 4 vCPUs (AMD EPYC), summing to 15 s.", "Together these used 20 vCPU-minutes."]}}